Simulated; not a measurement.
{"formula": "AgRhSe2", "space_group": "P6_3/mmc", "property": "elastic stiffness", "method": {"name": "r²SCAN, from the stresses under strains of about 1% with the atoms relaxed, at 0 K", "program": "dft", "known_error": "In our tests of r²SCAN on semiconductors and insulators without moments, the bulk modulus was typically 6% from the measured one (167 crystals), and the shear modulus 4%, mostly too high (57). The strained cells have tetrahedra with Blöchl's correction."}, "notes": ["The constants are the independent ones, in Voigt's notation, with x along a and y in the plane of a and b.", "The first three moduli are a polycrystal's, as Hill's means of Reuss's and Voigt's bounds, and they give the sound speeds and the Debye temperature. The hydrostatic bulk modulus is a single crystal's, in the limit of zero pressure. The minimum conductivity is Cahill's estimate of what vibrations alone would carry in the same solid fully disordered, at high temperature, and isn't the crystal's.", "An elastically stable crystal can still have unstable vibrations.", "The remaining notes are on the crystal's structure and ground state.", "r²SCAN puts Cu's and Ag's filled d levels too high, so such a compound's gap is typically 0.6 to 1.1 eV too narrow, and can close."], "caution": "Some of these results are doubtful; see the notes after them.", "structure": {"cell": {"a": 3.704, "c": 15.034}, "sites": [["Ag", "2c", "1/3", "2/3", 0.25], ["Rh", "2a", 0, 0, 0], ["Se", "4f", "1/3", "2/3", 0.0842]], "relaxed_in": "r²SCAN", "starting_structure": "a calculated one from the Alexandria database"}, "values": {"bulk_modulus_GPa": 80.7, "shear_modulus_GPa": 18.3, "young_modulus_GPa": 51.2, "poisson_ratio": 0.39, "elastically_stable": true, "elastic_constants_GPa": {"C11": 111, "C12": 45.5, "C13": 59.3, "C33": 215, "C44": 4.7}, "density_g_per_cm3": 6.86, "hydrostatic_bulk_modulus_GPa": 76.3, "bulk_modulus_bounds_GPa": [76.3, 85.1], "shear_modulus_bounds_GPa": [10.0, 26.7], "universal_anisotropy_index": 8.5, "bulk_over_shear_modulus": 4.4, "young_moduli_along_x_y_z_GPa": [86.0, 86.0, 170], "linear_compressibilities_along_x_y_z_per_TPa": [5.84, 5.84, 1.43], "longitudinal_sound_speed_km_per_s": 3.92, "transverse_sound_speed_km_per_s": 1.64, "mean_sound_speed_km_per_s": 1.85, "debye_temperature_K": 196, "minimum_lattice_thermal_conductivity_W_per_m_K": 0.5}, "ground_state": {"method": "r²SCAN", "program": "dft", "energy_above_hull_meV_per_atom": 32, "magnetic_order": "none"}, "notes_on_the_results": {"notes": ["The crystal is so anisotropic that its polycrystal's shear modulus, and what follows from that, is only a rough guide."]}, "run_times": {"this_property": ["r²SCAN relaxation in a fixed cell for the elastic constants, 4 runs (8 atoms, 1,620 k-points): from 7 s (2 steps) to 25 s (3 steps) on 16 vCPUs (AMD EPYC), summing to 60 s."]}}